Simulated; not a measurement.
{"formula": "InGa7O12", "space_group": "P-1", "property": "point defect", "of": {"defect": "Cl on O's site", "site": ["O", "2i", 0.0561, 0.2724, 0.0384]}, "method": {"name": "HSE06 supercell at one k-point, with the atoms held where r²SCAN left them after a search in PBEsol, and corrected for its size", "program": "VASP 6.6.1, with our DFT code for the band gap and the permittivities, and pydefect 0.10.1 for the correction", "known_error": "Twenty donors' levels were 0.13 eV from measured ones on average, but the eight deeper than 0.1 eV were 0.3 off and the worst 1.2."}, "notes": ["Only the nearest neighbours are listed, so longer bonds may be left out.", "The remaining notes are on the crystal's structure and ground state.", "The gap in r²SCAN is typically 20 to 30% too narrow, by our tests."], "caution": "Some of these results are doubtful; see the notes after them.", "values": {"host_band_gap_eV": 3.94, "stable_charges": [1, 0], "transition_levels": [{"charges": "+1/0", "above_valence_band_eV": 3.91, "below_conduction_band_eV": 0.03, "kind": "shallow donor"}]}, "structure": {"cell": {"a": 7.648, "b": 7.747, "c": 8.508, "alpha": 72.23, "beta": 75.52, "gamma": 67.08}, "sites": [["In", "2i", 0.0227, 0.2895, 0.2882], ["Ga", "2i", 0.0923, 0.0959, 0.7071], ["Ga", "2i", 0.1645, 0.6662, 0.0469], ["Ga", "2i", 0.2274, 0.4593, 0.4589], ["Ga", "2i", 0.2801, 0.0402, 0.0355], ["Ga", "2i", 0.3498, 0.8414, 0.4509], ["Ga", "2i", 0.4175, 0.4071, 0.7948], ["Ga", "2i", 0.4774, 0.2107, 0.2099], ["O", "2i", 0.0352, 0.3173, 0.536], ["O", "2i", 0.0561, 0.2724, 0.0384], ["O", "2i", 0.1259, 0.8711, 0.1334], ["O", "2i", 0.1369, 0.8988, 0.6093], ["O", "2i", 0.2163, 0.4606, 0.6877], ["O", "2i", 0.2259, 0.4456, 0.2201], ["O", "2i", 0.3023, 0.0197, 0.8104], ["O", "2i", 0.3021, 0.0537, 0.2687], ["O", "2i", 0.3708, 0.6182, 0.8786], ["O", "2i", 0.3724, 0.6361, 0.3702], ["O", "2i", 0.4452, 0.2248, 0.4411], ["O", "2i", 0.4649, 0.1912, 0.973]], "relaxed_in": "r²SCAN", "starting_structure": "an ordered model of a disordered alloy, made by putting other elements into a structure from the Materials Project or the Crystallography Open Database and relaxing it with the learned potential PET-OMat"}, "ground_state": {"method": "r²SCAN", "program": "our DFT code", "energy_above_hull_meV_per_atom": 7, "magnetic_order": "none"}, "notes_on_the_results": {"notes": ["Charges from +1 to −1 were calculated, in a supercell of 120 atoms whose images lie 9.9 Å apart. There, at one mean-value k-point, away from Γ, VASP relaxed ten defect structures with PBEsol, and then, with r²SCAN, the best at each charge that the defect held. A relaxation stops, often at its first step in the second functional, once it is predicted to gain under 4 meV more in the first or 8 meV in the second, and that gain is counted. One that runs out of steps may have up to 50 meV left. The size correction (after Kumagai and Oba) uses a static permittivity of 9.9 to 12.3 by axis. Of three sites it is on the one that is lowest at a charge of +1, by 0.51 and 0.53 eV in PBEsol. Its other charges were started only there, and on another site its levels may differ. Of the twelve sites that O has, only three were calculated.", "VASP then ran HSE06 on two of the defect's structures and on the perfect cell, with the atoms held. Those are the states that were stable in r²SCAN or might become so, and the hybrid hasn't tested any other charge. The valence-band top is the perfect cell's highest level, moved by r²SCAN's step from its k-point to the true top, and the gap of 3.9 eV is HSE06's by our DFT code.", "As the Fermi level rises through the gap, the defect's charge goes from +1 to 0. (+1/0) is shallow: no deeper state of its electron was found, and a hydrogen-like model with a calculated band mass of 0.26 free-electron masses binds it by roughly 0.03 eV. No negative state was found to be stable in the gap.", "Counting from the valence-band top, the study from r²SCAN's energies, in the same gap, has (+1/0) shallow, about 0.03 eV from the conduction-band bottom by a hydrogen-like model.", "At a charge of +1, it has 2 Ga at 2.30 to 2.43 Å and 1 In at 2.53 Å, where O had 2 Ga at 1.84 to 1.94 Å and 1 In at 2.11 Å, and lies 0.4 Å off the site.", "In HSE06 some of the charge is in a band at a charge of 0, so that state is left out.", "At a charge of −1 the extra electrons spread widely from each of the search's usual starting structures that settled in PBEsol, whose conduction band lies too low. So four distorted starting structures were relaxed again at a k-point where that band lies 1.12 eV higher. None gave a settled structure with those electrons localised in the gap. A DX centre isn't ruled out.", "These further numbers aren't settled. A state at a charge of 0 isn't counted, since some of the charge is in a band. If it is counted, then by HSE06's own states, at +1 and 0, (+1/0) lies 0.47 eV inside the conduction band. The energy of so spread an electron depends on the cell. At its one k-point, the perfect crystal's lowest empty level lies 0.67 eV above the conduction-band bottom, and the electron gains up to 0.10 eV by exchange with itself.", "A shallow level's depth isn't the hybrid's own, since the model takes its mass and permittivity from the study in r²SCAN. HSE06 often makes so wide a gap too narrow, by a few tenths of an eV or, in the widest, by over 2 eV, so levels may lie further from one edge or both than is given, and one just inside the true gap may be missed."]}, "run_times": {"this_property": ["Our DFT code, r²SCAN single point (40 atoms, 3×3×3 k-mesh): 18 s on 4 vCPUs (Intel Xeon 6975P-C).", "Our DFT code, HSE06 single point (40 atoms, 3×3×3 k-mesh): 2.3 min on 32 vCPUs (AMD EPYC).", "Our DFT code, r²SCAN single point with band energies (40 atoms, 48 k-points, bands at 4 k-points): 41 s on 4 vCPUs (Intel Xeon 6975P-C).", "Our DFT code, r²SCAN DFPT Γ-point phonons, permittivity and Born charges with their ground state (40 atoms, 48 k-points, further k-points of its own for the field's response): 7.9 min on 16 vCPUs (AMD EPYC).", "pydefect, finite-size charge corrections, 10 runs: 2 to 3 s each on 4 vCPUs, summing to 22 s.", "Its runs, timed or not, include those on the perfect crystal, and the semilocal search for the defect's structures."]}}